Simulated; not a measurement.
{"formula": "SrRh4As3", "space_group": "P4/mmm", "property": "plasma frequency and Fermi velocity", "method": {"name": "r²SCAN", "program": "The DFT code and BoltzTraP2 26.3.1", "known_error": "In our tests on 28 metals, its plasma frequencies missed the measured ones by 13% in the median and were mostly too high, most of all in the magnets Fe and FeSn, at 1.7 and 2.6 times the measured."}, "notes": ["BoltzTraP2 interpolated the bands from 147 irreducible k-points. The sums over the Fermi surface are at 300 K, without spin–orbit coupling. The plasma frequency is Drude's, unscreened. All electrons are taken to have one mean free path λ, which isn't calculated. Correlations that make electrons heavier are left out."], "values": {"plasma_frequency_eV": 3.67, "rms_fermi_velocity_1e5_m_per_s": 5.11, "resistivity_times_mean_free_path_1e-16_ohm_m2": 19.0, "lowest_plasma_frequency_eV": 3.12, "highest_plasma_frequency_eV": 3.91, "resistivity_times_mean_free_path_along_best_axis_1e-16_ohm_m2": 16.1, "resistivity_times_mean_free_path_along_worst_axis_1e-16_ohm_m2": 29.4}, "structure": {"cell": {"a": 4.047, "c": 8.863}, "sites": [["Sr", "1a", 0, 0, 0], ["Rh", "4i", 0, 0.5, 0.3358], ["As", "1b", 0, 0, 0.5], ["As", "2h", 0.5, 0.5, 0.186]], "relaxed_in": "r²SCAN", "starting_structure": "a calculated one from the Alexandria database"}, "ground_state": {"method": "r²SCAN", "program": "dft", "energy_above_hull_meV_per_atom": 0, "magnetic_order": "none"}, "notes_on_the_results": {"notes": ["The plasma frequency is 3.91 eV in the ab plane and 3.12 along c, with a root mean square of 3.67. On their own k-mesh, these sums have 0.36 states per eV and atom at the Fermi level.", "The resistivity times λ is 16.1 × 10⁻¹⁶ Ω m² in the ab plane and 29.4 along c, with a harmonic mean of 19.0."]}, "run_times": {"this_property": ["r²SCAN single point with band energies, 2 runs (8 atoms, 294 k-points): 15 s (bands at 147 k-points) and 16 s (bands at 60 k-points) on 4 vCPUs (AMD EPYC).", "r²SCAN single point with band energies (8 atoms, 294 k-points, bands at 320 k-points): 15 s on 16 vCPUs (AMD EPYC).", "BoltzTraP2, band interpolation and Boltzmann transport, 2 runs (8 atoms, 6 bands): 4 s (60 irreducible k-points) and 4 s (147 irreducible k-points) on 4 vCPUs (Intel Xeon).", "Together these used 6.6 vCPU-minutes."]}}